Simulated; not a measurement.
{"formula": "Na2PtSe2", "space_group": "Cmc2_1", "property": "Pockels effect", "method": {"name": "r²SCAN perturbation theory for χ⁽²⁾, the Raman tensors, the Born charges and the vibrations at Γ, in a clamped cell at 0 K and at low optical frequency", "program": "The DFT code, with our own scripts for combining those by Veithen, Gonze and Ghosez's formula", "known_error": "In our tests on three crystals whose gaps in r²SCAN are under 1.5 eV, CdSe's r was 0.9 times the measured one, GaAs's 1.4 times, and CuCl's had the wrong sign."}, "notes": ["r is in Voigt's notation, with x, y and z along a, b and c. Symmetry gives the entries that aren't listed, and all change sign in the inverted crystal.", "Each largest value is over all polarisations of the light and directions of the field. The field's sense, which isn't given, is the one that makes r positive, and its parts' signs follow that.", "A field E changes the refractive index n by −n³rE/2.", "The values leave out spin–orbit coupling.", "The remaining notes are on the crystal's structure and ground state.", "The gap in r²SCAN is typically 20 to 30% too narrow, by our tests."], "structure": {"cell": {"a": 3.709, "b": 10.748, "c": 11.309}, "sites": [["Na", "4a", 0, 0.0618, 0], ["Na", "4a", 0, 0.3253, 0.2287], ["Pt", "4a", 0, 0.3632, 0.882], ["Se", "4a", 0, 0.0511, 0.2611], ["Se", "4a", 0, 0.2225, 0.503]], "relaxed_in": "r²SCAN", "starting_structure": "a calculated one from the Materials Project"}, "values": {"largest_r_pm_per_V": 3.55, "largest_n3r_pm_per_V": 72.7, "largest_n3r_over_the_permittivity_along_the_field_pm_per_V": 4.63, "of_the_largest_r": {"light_polarised": "at θ = 45° from z and φ = 0° from x", "field": "along a", "electrons_part_pm_per_V": 2.99, "ions_part_pm_per_V": 0.56, "clamped_permittivity_along_the_field": 16.2, "vibrations_that_give_most": [{"frequency_cm-1": 111, "part_pm_per_V": 0.58, "kinetic_energy": "93% on Na"}]}, "of_the_largest_n3r": {"light_polarised": "at θ = 58° from z and φ = 0° from x", "field": "at θ = 78° from z and φ = 0° from x", "refractive_index": 2.817, "r_pm_per_V": 3.25, "electrons_part_pm_per_V": 3.01, "ions_part_pm_per_V": 0.24, "vibrations_that_give_most": [{"frequency_cm-1": 111, "part_pm_per_V": 0.51, "kinetic_energy": "93% on Na"}, {"frequency_cm-1": 63, "part_pm_per_V": -0.12, "kinetic_energy": "77% on Se and 20% on Na"}]}, "of_the_largest_n3r_over_the_permittivity": {"light_polarised": "at θ = 63° from z and φ = 0° from x", "field": "at θ = 58° from z and φ = 0° from x", "refractive_index": 2.872, "r_pm_per_V": 2.93, "electrons_part_pm_per_V": 3.04, "ions_part_pm_per_V": -0.11, "clamped_permittivity_along_the_field": 15.0, "vibrations_that_give_most": [{"frequency_cm-1": 111, "part_pm_per_V": 0.4, "kinetic_energy": "93% on Na"}, {"frequency_cm-1": 63, "part_pm_per_V": -0.27, "kinetic_energy": "77% on Se and 20% on Na"}]}, "r_pm_per_V": {"r51": -3.55, "r33": 1.63, "r13": -1.54, "r23": -1.29, "r42": 0.24}, "electrons_parts_pm_per_V": {"r51": -3.02, "r33": -1.8, "r13": -1.79, "r23": 0.2, "r42": 0.17}, "ions_parts_pm_per_V": {"r51": -0.54, "r33": 3.43, "r13": 0.25, "r23": -1.5, "r42": 0.07}, "refractive_indices_for_light_polarised": {"along a": 3.073, "along b": 2.169, "along c": 2.368}}, "ground_state": {"method": "r²SCAN", "program": "dft", "energy_above_hull_meV_per_atom": 0, "magnetic_order": "none"}, "notes_on_the_results": {"notes": ["The electrons' response keeps r²SCAN's own gap, which is about 1.4 eV on its k-mesh, though a mesh can miss the band edges. The cell is clamped, as above its acoustic resonances, so the part that a piezoelectric strain adds is left out.", "The remaining notes are on the crystal's structure and ground state.", "An estimate puts this formula's other structure higher. It rests on a stored DFT result in the DFT code's r²SCAN+rVV10, shifted by a fit to the scale of the DFT code's r²SCAN. Only the shift depends on a structure that a learned potential relaxed."]}, "run_times": {"this_property": ["r²SCAN DFPT Raman tensors and χ⁽²⁾ with their ground state (10 atoms, 72 k-points, 484-point k-mesh for the density and further k-points of its own for the field's response): 5.8 min on 16 vCPUs (Intel Xeon).", "r²SCAN DFPT Γ-point phonons, permittivity and Born charges with their ground state (10 atoms, 80 k-points, further k-points of its own for the field's response): 51 s on 16 vCPUs (AMD EPYC).", "Together these used 1.8 vCPU-hours."]}}